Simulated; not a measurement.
{"formula": "GaP", "space_group": "P6_3mc", "property": "band gap under pressure", "method": {"name": "r²SCAN, from cells of slightly less and more volume with the shape and atoms relaxed, at 0 K", "program": "dft", "known_error": "In our tests of r²SCAN on nine mostly stiff crystals without moments, the gap's dE/d ln V was on average 1.0 eV from the measured one and its dE/dP 7 meV per GPa, though a soft crystal's error per GPa can be many times that."}, "notes": ["The remaining notes are on the crystal's structure and ground state.", "The gap in r²SCAN is typically 20 to 30% too narrow, by our tests."], "caution": "Some of these results are doubtful; see the notes after them.", "values": {"gap_slope_with_pressure_meV_per_GPa": null, "gap_slope_with_log_volume_eV": null, "least_direct_gap_slope_with_log_volume_eV": -3.04, "hydrostatic_bulk_modulus_GPa": 87.4}, "measured": ["Measured on GaP (F-43m): bulk modulus 88.8 GPa.", "Measured on GaP (F-43m): bulk modulus 89.3 GPa.", "Measured on GaP (zincblende, F-43m): bulk modulus 88.7 GPa."], "structure": {"cell": {"a": 3.843, "c": 6.334}, "sites": [["Ga", "2b", "1/3", "2/3", 0], ["P", "2b", "1/3", "2/3", 0.3739]], "relaxed_in": "r²SCAN", "starting_structure": "a calculated one from the Open Quantum Materials Database"}, "ground_state": {"method": "r²SCAN", "program": "dft", "energy_above_hull_meV_per_atom": 10, "band_gap_eV": 1.73, "magnetic_order": "none"}, "notes_on_the_results": {"notes": ["With 2% less and more volume (steps of 0.02 in ln V), and the shape and atoms relaxed, the pressure changes by +1.82 and −1.67 GPa, which is a bulk modulus of 87.4 GPa. Each 1% of volume changes a by 0.34% and c by 0.32%.", "The r²SCAN gap changes by +25 meV when squeezed and by −61 meV when stretched. Those make no single slope, as the bottom of the conduction bands moves to another k-point when squeezed. The squeezed side alone gives a dE/d ln V of −1.27 eV and the stretched side −3.05, and neither counts as a result.", "The least direct gap changes by +61 meV when squeezed and by −61 meV when stretched, so its dE/d ln V is −3.04 eV and its dE/dP is 34.8 meV per GPa.", "The remaining notes are on the crystal's structure and ground state.", "The crystal lies 10 meV per atom above another structure of this formula, a measured one (COD 9008846) in space group F-43m."]}, "run_times": {"this_property": ["r²SCAN relaxation in a fixed cell, 5 runs (4 atoms, 600 k-points): from 4 s (1 step) to 13 s (2 steps) on 4 vCPUs (AMD EPYC), summing to 43 s.", "r²SCAN single point with band energies, 3 runs (4 atoms, 144 k-points, bands at 48 k-points): 2 to 5 s each on 4 vCPUs (AMD EPYC), summing to 9 s.", "Together these used 3.5 vCPU-minutes."]}}